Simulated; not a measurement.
{"material": "amorphous Al₆₉Hf₃₁ oxide", "family": "amorphous high-κ oxides", "design": {"base": "Al", "second": "Hf", "second_percent": 31, "third": null, "third_percent": 0, "fourth": null, "fourth_percent": 0, "nitrogen": 0}, "nominal_atomic_percent": {"Al": 25.99, "Hf": 11.68, "O": 62.34}, "method": "One cell of this glass, which learned potentials quenched from the melt and DFT then relaxed. One cell's values scatter about the glass's. Springs kept the hot anions from pairing. So fast a quench leaves more disorder than a real glass has, and the composition may really crystallise or unmix. VASP then calculated the cells in r²SCAN+rVV10 at one k-point, without spin. A cell counts as relaxed if no force is over 0.15 eV/Å. A learned potential proposes how the ions follow a strain or a field, and directions in which it slides are pinned. That can leave one cell's modulus a fifth too high. The moduli are Voigt's averages, an upper bound. Neighbours are counted within 1.32 times the cation's usual distance to its three nearest anions, and their means are over the cations. The mean bond length averages each kind of bond's median. The formation energy is from the elements' crystals and molecules, whose runs had their own cutoff and k-meshes, with no correction. The electrons' responses are plain r²SCAN's. The spectrum is of independent electrons on a finer mesh, with the empty bands raised by HSE06's shift. Tauc's line is fitted where α is 30,000 to 200,000 per cm, and no gap is given where it ends well below the cells' lowest transitions. The index is at 633 nm, from ε∞ in a finite field, with that spectrum's dispersion.", "check_against_measurements": {"summary": "Against measurements on dense films and bulk glasses of oxides and oxynitrides, this method's mean error, and its root-mean-square error in a change, were: density 1% low and 5% (45 cases); Young's modulus 18% low and 21% (29 cases); index 1% high and 3% (34 cases); dielectric constant κ 3% low and 37% (76 cases); Tauc gap 13% low and 23% (31 cases, and 1 with no value). Over amorphous materials of all sorts, they were 1% high and 2% for 50 bond lengths, and 1% high and 13% for 53 coordination numbers. No formation energy or thermal conductivity was compared.", "properties": {"density": {"bar": "met", "least_change_taken_as_resolved": "12%"}, "Young's modulus": {"bar": "missed, with an error in a change of 21% (23% among films), against a bar of 11% and 64% for predicting no change", "least_change_taken_as_resolved": "26%"}, "refractive index": {"bar": "missed, with an error in a change of 4.1% among films, against a bar of 3.5% and 19% for predicting no change", "least_change_taken_as_resolved": "7%"}, "dielectric constant κ": {"bar": "missed, with an error in a change of 37% (45% among films), against a bar of 15% and 90% for predicting no change", "least_change_taken_as_resolved": "57%"}, "Tauc gap": {"bar": "missed, with an error in a change of 23%, against a bar of 9% and 39% for predicting no change", "least_change_taken_as_resolved": "26%"}, "mean bond length": {"bar": "missed, with an error in a change of 2.7% among films, against a bar of 2% and 22% for predicting no change", "least_change_taken_as_resolved": "4%"}, "mean coordination number": {"bar": "missed, with an error in a change of 13% (15% among films), against a bar of 10% and 69% for predicting no change", "least_change_taken_as_resolved": "17%"}}}, "atoms_in_the_cell": {"Al": 26, "Hf": 12, "O": 63}, "density_g_per_cm3": 5.551, "youngs_modulus_gpa": 153.159, "mean_coordination": 5.026, "mean_bond_length_angstrom": 1.917, "formation_energy_ev_per_atom": -3.392, "bulk_modulus_gpa": 124.961, "shear_modulus_gpa": 59.102, "failures": [], "structure_from_the_learned_potential": {"cubic_cell_side_angstrom": 10.492, "positions_angstrom": {"Al": [[8.341, 1.746, 1.828], [1.773, 1.666, 1.378], [4.325, 0.556, 6.775], [7.224, 9.896, 6.849], [10.026, 10.101, 0.884], [7.241, 10.459, 9.801], [0.299, 0.883, 3.735], [6.735, 2.69, 9.485], [6.859, 7.886, 4.524], [0.646, 6.053, 5.23], [9.868, 8.34, 5.046], [9.456, 8.882, 8.4], [7.76, 4.51, 0.797], [10.335, 4.486, 2.411], [1.682, 5.133, 7.856], [7.165, 7.25, 9.982], [2.274, 7.646, 7.737], [5.745, 0.075, 2.98], [4.127, 1.647, 9.565], [5.213, 8.008, 7.182], [1.773, 9.699, 9.803], [9.07, 7.474, 2.343], [4.361, 3.072, 3.716], [1.506, 3.406, 5.171], [3.127, 0.205, 3.961], [4.322, 7.941, 4.024]], "Hf": [[7.161, 1.928, 4.964], [9.518, 2.995, 7.277], [5.041, 5.556, 9.059], [4.618, 3.484, 6.905], [4.875, 5.808, 1.955], [10.026, 5.915, 9.74], [2.214, 4.315, 0.603], [4.525, 8.898, 0.054], [7.703, 4.72, 3.88], [1.733, 7.705, 2.324], [0.93, 0.091, 6.538], [7.849, 6.137, 7.042]], "O": [[3.305, 3.324, 5.178], [9.578, 6.611, 5.904], [7.449, 2.791, 0.606], [2.504, 8.449, 0.52], [3.369, 6.687, 2.982], [3.436, 4.811, 7.867], [5.474, 6.974, 0.322], [1.911, 9.372, 7.947], [8.073, 0.454, 5.781], [5.132, 3.381, 9.152], [3.928, 7.565, 8.436], [1.165, 6.721, 8.796], [9.835, 0.857, 2.324], [2.945, 0.218, 5.717], [3.05, 9.061, 3.436], [0.998, 3.192, 1.804], [0.88, 4.045, 6.698], [3.016, 2.373, 0.309], [7.027, 5.237, 9.856], [8.381, 3.448, 5.574], [4.499, 1.271, 3.548], [10.449, 9.193, 9.774], [0.578, 1.914, 5.14], [1.931, 1.035, 3.015], [10.378, 8.613, 1.873], [8.469, 8.295, 3.828], [8.712, 7.294, 8.716], [8.45, 7.102, 0.733], [6.508, 8.924, 9.962], [9.492, 4.605, 0.678], [10.085, 9.012, 6.774], [4.465, 7.565, 5.711], [5.443, 9.795, 7.279], [0.699, 7.433, 4.115], [5.78, 7.17, 3.233], [1.084, 5.877, 1.47], [5.91, 1.104, 9.663], [6.109, 4.745, 7.2], [5.749, 9.397, 4.278], [3.492, 10.429, 9.708], [7.953, 2.493, 8.297], [3.795, 5.363, 0.159], [8.842, 3.254, 2.858], [1.109, 4.382, 9.44], [5.561, 1.717, 6.168], [0.259, 9.93, 4.677], [1.078, 0.428, 0.428], [7.232, 8.228, 6.298], [8.393, 0.317, 0.554], [0.788, 4.628, 4.125], [3.665, 1.803, 7.828], [7.133, 1.151, 3.05], [5.09, 9.901, 1.561], [0.111, 1.374, 7.724], [9.256, 4.903, 8.109], [1.867, 6.452, 6.47], [7.15, 6.122, 5.129], [5.954, 3.572, 4.318], [3.877, 4.047, 2.379], [8.129, 10.051, 8.337], [9.195, 5.821, 3.014], [6.301, 7.006, 8.231], [6.711, 4.939, 2.128]]}}, "structure_relaxed_by_dft": {"cubic_cell_side_angstrom": 10.483, "positions_angstrom": {"Al": [[8.327, 1.739, 1.82], [1.773, 1.664, 1.377], [4.322, 0.563, 6.77], [7.216, 9.906, 6.835], [10.018, 10.099, 0.874], [7.231, 10.449, 9.781], [0.292, 0.88, 3.728], [6.728, 2.696, 9.479], [6.847, 7.886, 4.525], [0.641, 6.049, 5.217], [9.862, 8.335, 5.04], [9.449, 8.87, 8.39], [7.754, 4.509, 0.812], [10.322, 4.475, 2.407], [1.679, 5.127, 7.848], [7.161, 7.233, 9.981], [2.29, 7.635, 7.718], [5.739, 0.066, 2.97], [4.121, 1.652, 9.554], [5.234, 8.011, 7.18], [1.769, 9.686, 9.788], [9.076, 7.476, 2.343], [4.354, 3.063, 3.716], [1.499, 3.399, 5.167], [3.124, 0.202, 3.957], [4.295, 7.914, 4.031]], "Hf": [[7.159, 1.935, 4.939], [9.512, 2.992, 7.277], [5.034, 5.55, 9.047], [4.619, 3.484, 6.887], [4.875, 5.798, 1.959], [10.028, 5.929, 9.752], [2.214, 4.313, 0.602], [4.523, 8.884, 0.029], [7.716, 4.726, 3.897], [1.737, 7.705, 2.316], [0.929, 0.093, 6.53], [7.846, 6.116, 7.046]], "O": [[3.294, 3.314, 5.17], [9.565, 6.602, 5.887], [7.436, 2.792, 0.613], [2.503, 8.435, 0.511], [3.354, 6.666, 2.98], [3.436, 4.819, 7.849], [5.468, 6.968, 0.335], [1.91, 9.359, 7.936], [8.075, 0.474, 5.775], [5.128, 3.378, 9.135], [3.938, 7.572, 8.446], [1.175, 6.716, 8.787], [9.829, 0.864, 2.311], [2.945, 0.221, 5.711], [3.039, 9.046, 3.433], [0.999, 3.188, 1.811], [0.877, 4.037, 6.695], [3.017, 2.373, 0.31], [7.017, 5.235, 9.864], [8.378, 3.456, 5.578], [4.496, 1.268, 3.542], [10.439, 9.172, 9.768], [0.57, 1.908, 5.135], [1.926, 1.025, 3.011], [10.375, 8.624, 1.879], [8.46, 8.286, 3.828], [8.708, 7.282, 8.707], [8.469, 7.098, 0.725], [6.509, 8.909, 9.946], [9.485, 4.597, 0.679], [10.077, 8.994, 6.766], [4.434, 7.569, 5.728], [5.442, 9.802, 7.286], [0.692, 7.426, 4.098], [5.759, 7.162, 3.249], [1.071, 5.877, 1.45], [5.902, 1.106, 9.661], [6.117, 4.741, 7.204], [5.746, 9.394, 4.279], [3.488, 10.425, 9.69], [7.945, 2.477, 8.292], [3.805, 5.342, 0.161], [8.827, 3.247, 2.862], [1.11, 4.377, 9.429], [5.564, 1.714, 6.158], [0.258, 9.919, 4.67], [1.08, 0.431, 0.416], [7.197, 8.23, 6.303], [8.382, 0.316, 0.543], [0.779, 4.62, 4.118], [3.659, 1.814, 7.816], [7.125, 1.143, 3.037], [5.084, 9.875, 1.557], [0.119, 1.371, 7.727], [9.248, 4.893, 8.113], [1.856, 6.446, 6.459], [7.132, 6.127, 5.131], [5.944, 3.576, 4.324], [3.872, 4.041, 2.379], [8.123, 10.035, 8.324], [9.193, 5.821, 3.006], [6.303, 6.996, 8.231], [6.713, 4.949, 2.145]]}}, "run_times": ["melt and quench on the learned potential PET-MAD-S 1.6 (with VASP's single points, to correct its pressure), 6 runs (98 to 101 atoms): 2,748 to 7,557 s each on 4 vCPUs (AMD EPYC, Intel Xeon).", "r²SCAN+rVV10 relaxation in VASP, 6 runs (98 to 101 atoms): 226 to 454 s each on 16 vCPUs (AMD EPYC, Intel Xeon).", "r²SCAN response to a field in VASP, 4 runs (98 to 101 atoms): 1,111 to 1,582 s each on 16 vCPUs (AMD EPYC).", "r²SCAN+rVV10 force constants in VASP, 4 runs (98 to 101 atoms): 453 to 739 s each on 16 vCPUs (AMD EPYC, Intel Xeon).", "r²SCAN+rVV10 elastic constants in VASP, 6 runs (98 to 101 atoms): 633 to 1,198 s each on 16 vCPUs (AMD EPYC, Intel Xeon).", "HSE06 levels in VASP, 4 runs (98 to 101 atoms): 102 to 175 s each on 16 vCPUs (AMD EPYC, Intel Xeon).", "r²SCAN optical spectrum in VASP, 4 runs (98 to 101 atoms): 347 to 877 s each on 16 vCPUs (AMD EPYC)."]}